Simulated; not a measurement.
{"formula": "TiVMoCo", "space_group": "F-43m", "property": "magnetic ground state among collinear orders", "method": {"name": "r²SCAN", "program": "dft", "known_error": "On metals of V to Ni other than oxides and halides in our tests, it told rightly whether a magnet has a net moment or is an antiferromagnet in 82 of 96, made strong magnets' net moments 14% too large on average, and gave moments to 13 of 22 that have no magnetic order. Its competing phases and elements may have used any of our builds. Put on one zero, their energies agreed within 0.13 meV per atom in nine of ten, but about one magnetic run in fifty ended in another state."}, "notes": ["The moments are spins alone, and a site's is that within a sphere whose radius is about 0.4 of its atom's shortest bond.", "r²SCAN puts the magnetic metals Cr, Fe and Co too low in energy beside many of their compounds, so one that has been made can seem unstable, most of all where that element is among its competing phases.", "Plain r²SCAN's moments in the antiferromagnetic metals that we tested were about right where the measured ones are large, but 1 to 2 μB too high where those are about 2 μB or less. Plain r²SCAN also gives moments, small or large, to many metals that have no magnetic order."], "caution": "Some of these results are doubtful; see the notes after them.", "structure": {"cell": {"a": 6.013}, "sites": [["Ti", "4a", 0, 0, 0], ["V", "4b", 0.5, 0.5, 0.5], ["Mo", "4c", 0.25, 0.25, 0.25], ["Co", "4d", 0.75, 0.75, 0.75]], "relaxed_in": "r²SCAN", "starting_structure": "a calculated one from the Alexandria database"}, "values": {"magnetic_order": "antiferromagnetic", "kind_of_order_is_decided_in_this_method": true, "net_moment_μB_per_formula_unit": 0.0, "site_moments_μB": {"Mo": [0.06, -0.06], "Co": [1.04, -1.04]}, "list_of_orders": [{"order": "the ground state's order (spins opposed in 2/3 of the Co–Co pairs at 4.25 Å and none at 6.01 Å)", "energy_meV_per_magnetic_atom": -26}, {"order": "spins opposed in 2/3 of the Co–Co pairs at 4.25 Å and 1/3 at 6.01 Å", "energy_meV_per_magnetic_atom": -7.8}, {"order": "parallel spins on Co with V opposed", "energy_meV_per_magnetic_atom": 0}, {"order": "no moments", "energy_meV_per_magnetic_atom": 19.0}]}, "ground_state": {"method": "r²SCAN", "program": "dft", "energy_above_hull_meV_per_atom": 102}, "notes_on_the_results": {"notes": ["By their coarse meshes of k-points, the list's energies can be several meV off.", "Spins are opposed in 2/3 of the Co–Co pairs at 4.25 Å and in none at 6.01 Å. The spins form alternating (100) layers, 3.0 Å apart.", "This is the lowest state found from five collinear starts. The list's distances and energies, per Co, are from rougher runs with fewer k-points, on the structure relaxed from parallel spins. With the full k-points, and relaxed only where that promised a gain, this state lies 29 meV per Co below the state whose large Co spins are parallel. Relaxing this order promised next to no gain, so its structure is the one to which the parallel start relaxed. The list leaves out further states, from +19.2 up."]}}